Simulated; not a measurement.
{"formula": "AgSbF4", "space_group": "I4_1md", "property": "spin–orbit splittings at the band edges", "method": {"name": "r²SCAN with spin–orbit coupling", "program": "our DFT code", "known_error": "In our tests on 11 semiconductors with no atom heavier than tellurium, r²SCAN's split-off energies were typically 5% under the measured ones (in Carrier and Wei, arXiv:cond-mat/0403409), while its gaps are usually too narrow, and its spin splittings have had only one test against measurement (Sakano et al., arXiv:1205.3005)."}, "notes": ["The bands, and so the gap, were made self-consistent with spin–orbit coupling, with no atom moved.", "Coordinates of k are in the reciprocal axes of the conventional cell.", "The remaining notes are on the crystal's structure and ground state.", "r²SCAN puts Cu's and Ag's filled d levels too high, so such a compound's gap is typically 1 to 2 eV too narrow, and can close."], "structure": {"cell": {"a": 8.465, "c": 6.183}, "sites": [["Ag", "4a", 0, 0, 0], ["Sb", "4a", 0, 0, 0.4408], ["F", "8b", 0, 0.2385, 0.4941], ["F", "8b", 0, 0.3442, 0.928]], "relaxed_in": "r²SCAN", "starting_structure": "a calculated one from the Alexandria database"}, "values": {"r²SCAN_gap_without_the_coupling_eV": 2.67, "r²SCAN_gap_with_the_coupling_eV": 2.66, "valence_top_at": "Γ", "conduction_bottom_at": "near k = (0.21, 0.21, 0.53)", "valence_spin_splitting_meV": 0, "valence_spin_splitting_coefficient_α_eV_Å": 0.16, "conduction_spin_splitting_meV": 9}, "ground_state": {"method": "r²SCAN", "program": "our DFT code", "energy_above_hull_meV_per_atom": 102, "magnetic_order": "none"}, "repeats": [{"of": "a study of the band edges with spin–orbit coupling", "report": ["VASP calculated the crystal again in r²SCAN with spin–orbit coupling, self-consistently and with no atom moved. VASP's levels were taken at the k-points of our DFT code's edges. The bands without the coupling are our DFT code's, and so is the finding of which levels have opposed spins.", "Band gap with the coupling: 2.67 eV, indirect, from Γ to a point near k = (0.21, 0.21, 0.53). Here k is in the reciprocal axes of the conventional cell.", "Without the coupling, neither edge is a threefold level that lies clear of the other bands, so no split-off energy is given.", "Spins at the valence edge: the band's two branches lie within 1 meV of each other. Near Γ they part by 2αk, with a linear coefficient α of 0.16 eV Å across [0 0 1] and next to nothing along it.", "Spins at the conduction edge: the band's two branches lie 9.2 meV apart. The edge is a valley away from the k-points at which time reversal makes them meet, so it has no linear coefficient."]}], "notes_on_the_results": {"notes": ["Without the coupling, neither edge is a threefold level that lies clear of the other bands, so no split-off energy is given.", "Spins at the valence edge: the band's two branches lie within 1 meV of each other. Near Γ they part by 2αk, with a linear coefficient α of 0.16 eV Å across [0 0 1] and next to nothing along it. The spins circle round the point at right angles to k, in Rashba's pattern. Their component along any one axis makes up at most 50% of their squared length, with each direction of k weighted by its splitting squared. Rashba's pattern makes up 100% of the spins' squared length, with the same weights.", "Spins at the conduction edge: the band's two branches lie 9.4 meV apart. The edge is a valley away from the k-points at which time reversal makes them meet, so it has no linear coefficient. Of such points the band comes nearest to the edge at the zone-boundary point k = (0.5, 0, 0.5), 63 meV higher, near which its branches part by 2αk, with α of 0.06 eV Å along [0 1 0], under 0.05 roughly along [3 0 −1], and next to nothing at right angles to both."]}, "run_times": {"this_property": ["Our DFT code, r²SCAN+SOC single point with band energies (12 atoms, 45 k-points, with a search for the band edges over many further k-points): 27 s on 16 vCPUs (AMD EPYC)."]}}